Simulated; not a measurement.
{"formula": "CaMg2N2", "space_group": "P-3m1", "property": "point defect", "of": {"defect": "interstitial Mg"}, "method": {"name": "HSE06 supercell at one k-point, with the atoms held where r²SCAN left them after a search in PBEsol, and corrected for its size", "program": "VASP 6.6.1, with our DFT code for the band gap and the permittivities, and pydefect 0.10.1 for the correction"}, "notes": ["Charges from +2 to 0 were calculated, in a supercell of 90 atoms whose images lie 10.6 Å apart. There, at one mean-value k-point, away from Γ, VASP relaxed six defect structures with PBEsol, and then, with r²SCAN, the best at each charge that the defect held. A relaxation stops, often at its first step in the second functional, once it is predicted to gain under 4 meV more in the first or 8 meV in the second, and that gain is counted. One that runs out of steps may have up to 50 meV left. The size correction (after Kumagai and Oba) uses a static permittivity of 13 to 21 by axis.", "Only its likeliest places were calculated, so a lower one may have been missed. Only the nearest neighbours are listed, so longer bonds may be left out.", "The remaining notes are on the crystal's structure and ground state.", "The gap in r²SCAN is typically 20 to 30% too narrow, by our tests."], "caution": "Some of these results are doubtful; see the notes after them.", "structure": {"cell": {"a": 3.53, "c": 6.056}, "sites": [["Ca", "1a", 0, 0, 0], ["Mg", "2d", "1/3", "2/3", 0.3598], ["N", "2d", "1/3", "2/3", 0.7331]], "relaxed_in": "r²SCAN", "starting_structure": "a calculated one from the Materials Project"}, "values": {"host_band_gap_eV": 3.25, "stable_charges": [2, 1, 0], "further_charges_may_be_stable": true, "transition_levels": [{"charges": "+2/+1", "above_valence_band_eV": 3.19, "below_conduction_band_eV": 0.06, "kind": "shallow donor"}, {"charges": "+1/0", "above_valence_band_eV": 3.24, "below_conduction_band_eV": 0.01, "kind": "shallow donor"}]}, "ground_state": {"method": "r²SCAN", "program": "our DFT code", "energy_above_hull_meV_per_atom": 0, "magnetic_order": "none"}, "notes_on_the_results": {"notes": ["VASP then ran HSE06 on two of the defect's structures and on the perfect cell, with the atoms held. Those are the states that were stable in r²SCAN or might become so, and the hybrid hasn't tested any other charge. The valence-band top is the perfect cell's highest level, moved by r²SCAN's step from its k-point to the true top, and the gap of 3.3 eV is HSE06's by our DFT code.", "As the Fermi level rises through the gap, the defect's charge goes from +2 to +1, then 0. (+2/+1) is shallow: no deeper state of its electron was found, and a hydrogen-like model with a calculated band mass of 0.25 free-electron masses binds it by roughly 0.059 eV. (+1/0) is shallow: no deeper state of its electron was found, and a hydrogen-like model with a calculated band mass of 0.25 free-electron masses binds it by roughly 0.015 eV. No negative state was found to be stable in the gap.", "Counting from the valence-band top, the study from r²SCAN's energies, in the same gap, has (+2/+1) shallow, about 0.059 eV from the conduction-band bottom by a hydrogen-like model; (+1/0) shallow, about 0.015 eV from the conduction-band bottom by a hydrogen-like model.", "At a charge of +2, it has 6 N at 2.33 Å and 6 Mg at 2.40 Å.", "In HSE06 some of the charge is in a band at a charge of +1, so that state is left out.", "No run was made at a negative charge, since the search stops where PBEsol shows no level of the defect's own for more electrons, so such a state isn't ruled out.", "These further numbers aren't settled. A state at a charge of +1 isn't counted, since some of the charge is in a band. If it is counted, then by HSE06's own states, at +2 and +1, (+2/+1) lies 0.10 eV inside the conduction band. The energy of so spread an electron depends on the cell. At its one k-point, the perfect crystal's lowest empty level lies 0.59 eV above the conduction-band bottom, and the electron gains up to 0.11 eV by exchange with itself.", "A shallow level's depth isn't the hybrid's own, since the model takes its mass and permittivity from the study in r²SCAN. HSE06 often makes so wide a gap too narrow, by a few tenths of an eV or, in the widest, by over 2 eV, so levels may lie further from one edge or both than is given, and one just inside the true gap may be missed."], "on_the_method": {"known_error": "This sort of defect wasn't checked systematically, but donors' levels deeper than 0.1 eV were 0.3 eV from measured ones on average, and anion vacancies' 0.5 eV."}}, "run_times": {"this_property": ["Our DFT code, r²SCAN single point (5 atoms, 196 k-points): 4 s on 4 vCPUs (AMD EPYC).", "Our DFT code, HSE06 single point with band energies (5 atoms, 196 k-points, bands at 2 k-points): 14 s on 16 vCPUs (AMD EPYC).", "Our DFT code, r²SCAN single point with band energies (5 atoms, 320 k-points, bands at 4 k-points): 5 s on 4 vCPUs (AMD EPYC).", "Our DFT code, r²SCAN DFPT Γ-point phonons, permittivity and Born charges with their ground state (5 atoms, 288 k-points, further k-points of its own for the field's response): 13 s on 16 vCPUs (AMD EPYC).", "pydefect, finite-size charge corrections, 7 runs: 2 to 3 s each on 4 vCPUs (AMD EPYC), summing to 18 s.", "Its runs, timed or not, include those on the perfect crystal, and the semilocal search for the defect's structures."]}}